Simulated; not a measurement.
{"formula": "TlCeCuS3", "space_group": "Cmcm", "property": "orbital make-up of the electronic states", "method": {"name": "r²SCAN, with Löwdin's projections of the states", "program": "our DFT code", "known_error": "In our tests on 61 crystals, our DFT code and VASP agreed within 0.05 eV on a centre and 1 point on a share nine times in ten, but another choice of orbitals often changes a share by 10 to 60% of itself, and typically moves a centre by 0.1 eV, or by 0.3 for an early metal's d and 0.7 for a metal's p."}, "notes": ["Our DFT code projects the states on free atoms' orbitals, made orthogonal by Löwdin's method, and our own script averages over energy, so counts and shares are approximate.", "A shell's centre is the mean energy of the middle 80% of its filled states, over all its element's atoms, and its marks are the means around their 10% and 90% points. Its count includes its share of the bonds, so a formally empty shell has one too.", "Energies are from the valence-band top, and states are counted down to −12 eV, or −17 for Tl 6s, Tl 6p, Ce 5d and S 3p. A shell may have gaps between its marks, so its centre is a mean and needn't be a level. Weight in a distant band can pull a mark far out, and the centre too.", "The shares of the highest filled and the lowest empty state are means over any states that are degenerate with them. Those within 0.3 eV can differ, since a flatter band nearby can outweigh that state.", "The rest of the states lies in shells that aren't named, such as most elements' outer s, or in no orbital, as between the atoms. Most metals' empty p shells aren't projected on, so their neighbours' counts and shares take in part of that weight.", "The d shell of Ce is wide enough to take in part of the neighbours' states, so its weight in the filled states can be too high.", "These states are calculated without spin–orbit coupling, which would split Ce 4f and Tl 6p.", "The remaining notes are on the crystal's structure and ground state.", "r²SCAN leaves the 4f electron of trivalent Ce at the Fermi level, which can make an insulator a metal. A partly filled 4f shell has several states in r²SCAN, and a calculation can end in one that is up to 0.1 eV per atom above the lowest.", "r²SCAN puts Cu's and Ag's filled d levels too high, so such a compound's gap is typically 0.6 to 1.1 eV too narrow, and can close.", "With spin–orbit coupling a gap in r²SCAN is usually too narrow, so it needn't be nearer the real one than the gap without."], "caution": "The crystal's structure or ground state is in some doubt; see the notes after the results.", "values": {"filled_shells": {"Tl 6s": {"electrons_per_atom": 1.9, "centre_eV": -4.28, "lower_mark_eV": -5.6, "upper_mark_eV": -1.5}, "Tl 6p": {"electrons_per_atom": 0.8, "centre_eV": null, "lower_mark_eV": null, "upper_mark_eV": -1.1}, "Ce 5d": {"electrons_per_atom": 2.2, "centre_eV": null, "lower_mark_eV": null, "upper_mark_eV": -1.1}, "Ce 4f": {"electrons_per_atom": 1.0, "centre_eV": -1.0, "lower_mark_eV": -2.7, "upper_mark_eV": -0.3}, "Cu 3d": {"electrons_per_atom": 9.7, "centre_eV": -1.94, "lower_mark_eV": -3.3, "upper_mark_eV": -0.5}, "S 3p": {"electrons_per_atom": 4.6, "centre_eV": -2.48, "lower_mark_eV": -4.3, "upper_mark_eV": -0.6}}, "shares_within_0.3_eV_of_the_valence_band_top_percent": {"S 3p": 43, "Cu 3d": 34, "Ce 4f": 14, "Tl 6s": 4, "Tl 6p": 1, "Ce 5d": 1, "the rest": 2}, "shares_within_0.3_eV_of_the_conduction_band_bottom_percent": {"Ce 4f": 96, "S 3p": 1, "Ce 5d": 1, "the rest": 1}, "shares_of_the_highest_filled_state_percent": {"S 3p": 39, "Cu 3d": 29, "Ce 4f": 20, "Tl 6s": 9, "Tl 6p": 1, "the rest": 1}, "shares_of_the_lowest_empty_state_percent": {"Ce 4f": 98, "Tl 6p": 1, "Cu 3d": 1, "the rest": 1}}, "structure": {"cell": {"a": 4.007, "b": 13.934, "c": 10.449}, "sites": [["Tl", "4c", 0, 0.2552, 0.25], ["Ce", "4a", 0, 0, 0], ["Cu", "4c", 0, 0.5343, 0.25], ["S", "4c", 0, 0.9405, 0.25], ["S", "8f", 0, 0.3762, 0.5662]], "relaxed_in": "r²SCAN", "starting_structure": "a calculated one from the Alexandria database"}, "ground_state": {"method": "r²SCAN", "program": "our DFT code", "energy_above_hull_meV_per_atom": 0, "magnetic_order": "none"}, "notes_on_the_results": {"notes": ["Part of Tl 6p lies far down, among the s bands, which pull its lower mark down to −12.2 eV, and can pull its centre too, which comes out at −4.30 eV, so neither is given as a value.", "Part of Ce 5d lies far down, among the s bands, which pull its lower mark down to −12.2 eV, and can pull its centre too, which comes out at −3.89 eV, so neither is given as a value.", "The remaining notes are on the crystal's structure and ground state.", "Its Ce comes out tetravalent, with no moment, which is doubtful in a compound without N, O, F or Cl: in our tests Ce was trivalent in all 30 such compounds that had a gap and a measured structure, though most of their formulas ask for that. So the real crystal, if it exists, may have moments on Ce, and then a narrower gap or none, whatever the method's usual error."]}, "run_times": {"this_property": ["Our DFT code, r²SCAN single point with density of states (12 atoms, 192 k-points, 1,350-point k-mesh for the density of states): 80 s on 16 vCPUs (Intel Xeon)."]}}